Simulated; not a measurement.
{"formula": "Cs2Ag2VTe4", "space_group": "C222", "property": "magnetic ground state among collinear orders", "method": {"name": "r²SCAN+rVV10", "program": "dft", "known_error": "On metals of V to Ni other than oxides and halides in our tests, it told rightly whether a magnet has a net moment or is an antiferromagnet in 82 of 96, made strong magnets' net moments 14% too large on average, and gave moments to 13 of 22 that have no magnetic order. Its competing phases and elements may have used any of our builds. Put on one zero, their energies agreed within 0.13 meV per atom in nine of ten, but about one magnetic run in fifty ended in another state."}, "notes": ["The moments are spins alone, and a site's is that within a sphere whose radius is about 0.4 of its atom's shortest bond.", "The values with spin–orbit coupling rest on a further run, with no atom moved and the spins started along c. All the others leave it out.", "The polarisation is averaged over about 0.1 eV.", "r²SCAN+rVV10 can give a metal moments that are too large, or that the real one lacks, and can choose the wrong order."], "caution": "Some of these results are doubtful; see the notes after them.", "values": {"magnetic_order": "ferromagnetic", "kind_of_order_is_decided_in_this_method": false, "net_moment_μB_per_formula_unit": 1.0, "magnetisation_T": 0.037, "site_moments_μB": {"V": 1.36, "Te": -0.06}, "spin_polarisation_at_fermi_level_percent": 100, "whole_band_gap_of_the_insulating_spin_eV": 1.4, "with_spin_orbit": {"sizes_of_spin_moments_μB": {"V": 1.4}, "net_spin_moment_μB_per_formula_unit": 1.02}, "without_it_on_the_same_k_points": {"sizes_of_spin_moments_μB": {"V": 1.39}, "net_spin_moment_μB_per_formula_unit": 1.0}, "list_of_orders": [{"order": "parallel spins", "energy_meV_per_magnetic_atom": 0}, {"order": "spins opposed in none of the V–V pairs at 6.53 Å, none at 6.56 Å and all at 8.06 Å", "energy_meV_per_magnetic_atom": 1.5}, {"order": "spins opposed in all of the V–V pairs at 6.53 Å, none at 6.56 Å and all at 8.06 Å", "energy_meV_per_magnetic_atom": 8.5}, {"order": "spins opposed in none of the V–V pairs at 6.53 Å, all at 6.56 Å and half at 8.06 Å", "energy_meV_per_magnetic_atom": 9.7}]}, "structure": {"cell": {"a": 6.562, "b": 14.724, "c": 6.525}, "sites": [["Cs", "4k", 0.25, 0.25, 0.2687], ["Ag", "2a", 0, 0, 0], ["Ag", "2c", 0.5, 0, 0.5], ["V", "2b", 0, 0.5, 0], ["Te", "8l", 0.2283, 0.396, 0.7738]], "relaxed_in": "r²SCAN+rVV10", "starting_structure": "a calculated one, made by putting other elements into a structure from the Materials Project or the Crystallography Open Database and relaxing it with the learned potential PET-OMat"}, "ground_state": {"method": "r²SCAN+rVV10", "program": "dft", "energy_above_hull_meV_per_atom": 10}, "notes_on_the_results": {"notes": ["By their coarse meshes of k-points, the list's energies can be several meV off.", "The magnetic order is undecided, since the lowest states are too close to rank with confidence. One of them has opposed spins and no net moment, and the values are for another.", "This is the lowest state found from eight collinear starts. The list's distances and energies, per V, are from rougher runs with fewer k-points, on the structure relaxed from parallel spins. With the two compared states relaxed and with the full k-points, the best other state lies 0.5 meV per V higher. The list leaves out further states, from +10.1 up.", "It is a half-metal, with its gap in the minority spin."]}}